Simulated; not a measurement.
{"formula": "Ba2NdRuO6", "space_group": "Fm-3m", "property": "relaxed structure and formation energy", "method": {"name": "r²SCAN", "program": "our DFT code", "known_error": "On compounds of trivalent lanthanides with 4f in the core in our tests, it missed measured volumes by 1.5% and five formation enthalpies by 0.1 eV per atom on average. Its competing phases and elements may have used one too. Put on one zero, their energies agreed within 0.13 meV per atom in nine of ten, but about one magnetic run in fifty ended in another state."}, "notes": ["A learned potential took the relaxation's first steps, and DFT finished it. No distortion of lower symmetry was looked for, except any that an order of spins or orbitals brings, so the crystal may be unstable against one.", "The hull is built from a list of measured and predicted phases of these elements, in the same method. Most of those were relaxed by a learned potential and then loosely by DFT, which in a few left the potential's cell as it was.", "The formation energy is relative to bcc Ba, double hcp Nd, hcp Ru and O₂ molecules.", "Nd is calculated as trivalent, with its 4f electrons held in the core, so their moment and levels are left out. Its PAW file is pslibrary's, regenerated with an added f projector that was set by agreement with VASP.", "Holding 4f in the core leaves false steps in formation energy from one lanthanide to the next. In our tests against measurement, and relative to La₂O₃, the sesquioxides in plain r²SCAN are bound too weakly by 0.4 eV for each Pr, 0.25 for Nd and 0.1 for Sm, and too strongly by up to 0.1 for Tb to Er and 0.2 for Tm. Gd's and Lu's, with 4f in the valence, are 0.15 and 0.2 too weak on that scale. The steps are smaller in alloys. The energy above the hull mostly cancels these steps. A frozen 4f shell overstates the lanthanides' contraction. In our r²SCAN tests against measured cells, insulators' volumes were typically 2% too large with Pr or Nd and 1 to 2% too small with Dy to Tm, against 0.5% too large with Y, La or Lu.", "Its gap is called direct or indirect in the zone of the magnetic cell, which is twice as large as the crystal's primitive cell and folds its bands.", "The calculation leaves out spin–orbit coupling, which is strong on Ru, and can change or remove the moments, and with them the order and any gap.", "r²SCAN can choose the wrong magnetic order, or give one to a crystal that really has none."], "caution": "Some of these results are doubtful; see the notes after them.", "values": {"formation_energy_eV_per_atom": -2.646, "energy_above_hull_meV_per_atom": 0, "band_gap_eV": 0.99, "gap_is_direct": false, "least_direct_gap_eV": 1.18, "density_g_per_cm3": 6.62, "volume_Å3_per_atom": 15.44, "magnetic_order_without_4f_moments": "antiferromagnetic", "kind_of_order_is_decided_in_this_method": true, "net_moment_without_4f_moments_μB_per_formula_unit": 0.0, "dimensions_of_bonding": 3, "is_polar": false, "nearest_neighbours_Å": {"Ru–O": 1.95, "Nd–O": 2.31, "Ba–O": 3.02}, "neighbours": {"Ba": "12 O at 3.02 Å [BaO₁₂ cuboctahedron]", "Nd": "6 O at 2.31 Å [NdO₆ octahedron]", "Ru": "6 O at 1.95 Å [RuO₆ octahedron]", "O": "1 Ru at 1.95 Å, 1 Nd at 2.31 Å and 4 Ba at 3.02 Å"}, "shortest_distances_of_other_pairs_Å": {"Ba–Nd": 3.69, "Ba–Ru": 3.69}, "lowest_mixture_of_other_formulas": [{"formula": "Ba3NdRu2O9", "space_group": "P6_3/mmc", "share_of_atoms": 0.375, "formation_energy_eV_per_atom": -2.449, "structure_is_from": "the Materials Project"}, {"formula": "Ba5Ru2O9(O2)", "space_group": "C2/c", "share_of_atoms": 0.225, "formation_energy_eV_per_atom": -2.271, "structure_is_from": "the Materials Project"}, {"formula": "Ba5Ru2O10", "space_group": "C222_1", "share_of_atoms": 0.212, "formation_energy_eV_per_atom": -2.357, "structure_is_by_analogy": true}, {"formula": "Nd2O3", "space_group": "Ia-3", "share_of_atoms": 0.188, "formation_energy_eV_per_atom": -3.616, "structure_is_from": "the Materials Project"}], "energy_above_that_mixture_meV_per_atom": -38}, "structure": {"cell": {"a": 8.516}, "sites": [["Ba", "8c", 0.25, 0.25, 0.25], ["Nd", "4a", 0, 0, 0], ["Ru", "4b", 0.5, 0.5, 0.5], ["O", "24e", 0.2708, 0, 0]], "relaxed_in": "r²SCAN", "before_relaxation": {"source": "a calculated one from the Materials Project", "space_group": "Fm-3m", "cell": {"a": 8.602}, "sites": [["Ba", "8c", 0.25, 0.25, 0.25], ["Nd", "4a", 0, 0, 0], ["Ru", "4b", 0.5, 0.5, 0.5], ["O", "24e", 0.2696, 0, 0]]}}, "notes_on_the_results": {"notes": ["Through its 12 O, Ba shares faces with 6 Ba, 4 Nd and 4 Ru, and corners with 12 Ba. Through its 6 O, Nd shares faces with 8 Ba, and corners with 6 Ru. Through its 6 O, Ru shares faces with 8 Ba, and corners with 6 Nd.", "The Ba₅Ru₂O₁₀ in the mixture lies 10 meV per atom below a measured form, which is in space group P6_3/mmc (COD 4030644).", "Another structure of this formula, one from the Materials Project in space group C2/m, lies 2 meV per atom below the crystal, which counts as a tie, and has nearly the same volume.", "The relaxed crystal is itself among the listed phases, one from the Materials Project, and the Materials Project or the COD lists a sample in its space group.", "Without a U, the gap in r²SCAN of a compound with moments on an open d shell can be several times too narrow."]}, "run_times": {"relaxation_and_ground_state": ["The learned potential PET-OMat, first guess at the structure, which DFT may not use (10 atoms): 14 s on 4 vCPUs (AMD EPYC).", "Our DFT code, r²SCAN single point, 9 runs: from 6 s (10 atoms, 5×5×5 k-mesh, light settings) to 21 s (20 atoms, 108 k-points, spin-polarised) on 4 vCPUs (AMD EPYC), summing to 1.8 min.", "Our DFT code, r²SCAN relaxation (10 atoms, 5×5×5 k-mesh, spin-polarised, 4 steps): 12 s on 4 vCPUs (AMD EPYC).", "Our DFT code, r²SCAN single point with band energies, 2 runs (20 atoms, 108 k-points, spin-polarised): 15 s (bands at 12 k-points) and 23 s (bands at 67 k-points) on 16 vCPUs (AMD EPYC).", "Together these used 19 vCPU-minutes."]}}